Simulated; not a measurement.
{"formula": "CsZnBr3", "space_group": "C2/m", "property": "band gap", "method": {"name": "HSE06, without phonons or spin–orbit coupling, but for the values that name the coupling", "program": "dft"}, "notes": ["The change that spin–orbit coupling makes to the gap is from HSE06 made self-consistent with it."], "caution": "The crystal's structure or ground state is in some doubt; see the notes after the results.", "structure": {"cell": {"a": 11.791, "b": 10.12, "c": 5.748, "beta": 90.12}, "sites": [["Cs", "4i", 0.1777, 0, 0.7397], ["Zn", "4g", 0, 0.3379, 0], ["Br", "4i", 0.3912, 0, 0.2294], ["Br", "8j", 0.1194, 0.2111, 0.2426]], "relaxed_in": "r²SCAN+rVV10", "starting_structure": "a calculated one from the Open Quantum Materials Database"}, "values": {"band_gap_eV": 4.97, "gap_type": "direct", "valence_top_at": "Γ", "conduction_bottom_at": "Γ", "least_direct_gap_eV": 4.97, "band_gap_with_spin_orbit_eV": 4.86, "least_direct_gap_with_spin_orbit_eV": 4.86}, "ground_state": {"method": "r²SCAN+rVV10", "program": "dft", "energy_above_hull_meV_per_atom": 0, "band_gap_eV": 4.26, "magnetic_order": "none"}, "notes_on_the_results": {"notes": ["The remaining notes are on the crystal's structure and ground state.", "Learned potentials relaxed some other structures of this formula and put them higher, and DFT didn't calculate them, so one may still be lower."], "on_the_method": {"known_error": "In our tests on ten ionic halides to which it gave 4 to 6 eV, HSE06 was 1.1 to 2.6 eV narrower than the measured band gap."}}, "run_times": {"this_property": ["HSE06 single point with band energies, 2 runs (10 atoms): 8 s (12 k-points, bands at 4 k-points) and 19 s (16 k-points, bands at 1 k-point) on 16 vCPUs.", "r²SCAN+SOC single point with band energies (10 atoms, 16 k-points, with a search for the band edges over many further k-points): 19 s on 16 vCPUs (Intel Xeon).", "HSE06+SOC single point (10 atoms, 12 k-points): 24 s on 16 vCPUs (AMD EPYC).", "r²SCAN single point, 2 runs (10 atoms): 6 s (30 k-points) and 20 s (120 k-points) on 4 vCPUs (Intel Xeon).", "r²SCAN single point with band energies (10 atoms, 30 k-points, bands at 71 k-points): 7 s on 16 vCPUs (AMD EPYC).", "r²SCAN single point with band energies (10 atoms, 30 k-points, bands at 5 k-points): 14 s on 4 vCPUs (Intel Xeon).", "Together these used 23 vCPU-minutes."]}}